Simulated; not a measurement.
{"formula": "Fe5Al2Si", "space_group": "I4/mmm", "property": "surface energy and work function", "of": {"face": "(1 0 1)", "termination": "half a plane of Fe, with Fe at 0.45 Å and Al at 0.97 Å beneath it as cut"}, "method": {"name": "r²SCAN on a slab", "program": "dft", "known_error": "In our r²SCAN tests on four faces of Fe and Ni, work functions were 0.25 to 1.0 eV too low, and Fe's mean surface energy matched measurement; other magnets' are untested."}, "notes": ["The slab was started in the crystal's magnetic order, and no other was tried at the face.", "The surface stress is rough: in our test on one face of a metal, it went from 0.8 to 1.9 N/m with the mesh and the thickness.", "The moments are sizes, for each element's outermost atoms, however deep those lie. Each is within a sphere whose radius is about 0.4 of its atom's shortest bond, so a change in that bond at the face changes the value by that alone.", "The cut leaves half of one plane on each side, and a face that ends in a whole plane can have very different values.", "The slab is bare and stoichiometric. A learned potential (PET-OMat) chose its cut and starting positions, from which r²SCAN relaxed it. A reconstruction may have been missed, and no other thickness was tried.", "The remaining notes are on the crystal's structure and ground state.", "r²SCAN puts the magnetic metals Cr, Fe and Co too low in energy beside many of their compounds, so one that has been made can seem unstable, most of all where that element is among its competing phases.", "r²SCAN can give a metal moments that are too large, or that the real one lacks, and can choose the wrong order."], "caution": "The crystal's structure or ground state is in some doubt; see the notes after the results.", "structure": {"cell": {"a": 4.201, "c": 10.755}, "sites": [["Fe", "2a", 0, 0, 0], ["Fe", "8g", 0, 0.5, 0.1146], ["Al", "4e", 0, 0, 0.2475], ["Si", "2b", 0, 0, 0.5]], "relaxed_in": "r²SCAN", "starting_structure": "a calculated one from the Alexandria database", "slab": {"atoms": 96, "thickness_A": 11.7, "surface_cell": {"a": 8.4, "b": 11.55, "gamma": 90.0}}}, "values": {"surface_energy_J_per_m2": 2.17, "work_function_eV": 4.21, "tensile_surface_stress_averaged_over_directions_N_per_m": 1.5, "outer_atoms_move_out_from_slab_middle_A": {"Fe": -0.24}, "moment_within_spheres_of_topmost_atoms_μB": {"Fe": 2.95}, "their_moment_within_spheres_in_the_crystal_μB": {"Fe": 2.72}}, "ground_state": {"method": "r²SCAN", "program": "dft", "energy_above_hull_meV_per_atom": 85, "magnetic_order": "antiferromagnetic", "kind_of_order_is_decided_in_this_method": false}, "notes_on_the_results": {"notes": ["The cut breaks 20.6 Fe–Al (2.54 to 2.66 Å), 20.6 Fe–Fe (2.44 to 2.46 Å) and 8.2 Fe–Si (2.44 Å) bonds per nm², besides 8.2 Al–Al (2.97 Å) contacts, for the two new faces together.", "Another cut of this face gives 2.17 J/m², as the mean of its two sides.", "Another cut of this face gives 2.15 J/m², as the mean of its two sides.", "The remaining notes are on the crystal's structure and ground state.", "Another structure of this formula, one from Alexandria in space group I4/mmm too, with much the same sites but 3% larger in volume, lies 27 meV per atom below the crystal.", "The magnetic order is undecided, since the lowest states are too close to rank with confidence.", "Against the structure on which the magnetic orders were first compared, the lowest one's relaxation shifts atoms by up to 0.05 Å."]}, "run_times": {"this_property": ["The learned potential PET-OMat, first guess at the structure, which DFT may not use (16 atoms): 9 s on 4 vCPUs (AMD EPYC).", "The learned potential PET-OMat, screening and relaxations of candidate slabs, 4 runs: from 54 s (at most 96 atoms, 1 face) to 2.7 min (at most 96 atoms, 10 faces) on 16 vCPUs (AMD EPYC), summing to 7.3 min.", "r²SCAN relaxation in a fixed cell, 5 runs (spin-polarised, cell with vacuum): from 21 s (16 atoms, 81 k-points, 4 steps) to 15 min (96 atoms, 20 k-points, 12 steps) on 16 vCPUs (AMD EPYC), summing to 33 min.", "r²SCAN single point, 9 runs (spin-polarised): from 21 s (16 atoms, 1,183 k-points) to 9.4 min (96 atoms, 35 k-points, cell with vacuum) on 16 vCPUs (AMD EPYC), summing to 21 min.", "Together these used 17 vCPU-hours.", "These runs were for 5 cuts of its faces together."]}}